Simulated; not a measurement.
{"formula": "ZrSiO4", "space_group": "I4_1/amd", "property": "a dopant's or impurity's charge states, levels and formation energy", "of": {"defect": "Ni on Zr's site"}, "series": ["Guests on Zr's site in ZrSiO4 (I4_1/amd)", "Ni on Zr's site in different crystals"], "results": {"r²SCAN": {"method": {"name": "r²SCAN supercell at one k-point, searched from several starting structures in PBEsol, corrected for its size, and set against HSE06's band edges", "program": "VASP 6.6.1 for the supercells and the alignment of the band edges, and our DFT code for the host's permittivities, gap in HSE06 and competing phases, with our own scripts for the search, the relaxations and the size correction", "known_error": "As it's run here, against 45 measured levels of 3d metals on a site (19 in Si or Ge), this method was 0.21 eV off on average, or 17% of the gap (101% at worst), and mostly too high, where guessing mid-gap is 24% off. Any that it didn't find in the gap (8) count as at its edge. That missed our pass mark, since it often mistook the change from one guest to another. As it's run here, 30 levels of 3d metals were 0.19 eV from measured ones on average, or 22% of their mean depth, and mostly too high. Any that it didn't find in the gap (1) count as at its edge. The tests of the method as it's run here weren't blind: the calculation, and our rules for which values count, were refined after results on those cases had been seen, though nothing was fitted to them. With earlier builds and no larger supercell, a blind test passed our mark on 28 levels of Ti to Cu, nearly all in tetrahedral semiconductors, whose depths were 0.18 eV from measured ones on average (21% of the mean depth), though both in gaps of over 3.5 eV were 0.8 eV too high. Formation energies were checked only for 8 interstitial 3d metals in Si, and were 0.43 eV (16%) from measured ones on average, and mostly too low.", "formation_energies": "They are VASP's, all lowered by 0.13 eV, which is our DFT code's difference from it on single points at a charge of −2, each with its own elements. That is because VASP's PAW files here are lighter. At a charge of +2 the shifted energy still lies about 0.11 eV above our DFT code's."}, "values": {"host_band_gap_in_HSE06_eV": 6.45, "stable_charges": [2, 1, 0, -1, -2, -3], "further_charges_may_be_stable": true, "transition_levels": [{"charges": "+2/+1", "above_valence_band_eV": 0.68, "below_conduction_band_eV": 5.77}, {"charges": "+1/0", "above_valence_band_eV": 0.82, "below_conduction_band_eV": 5.63}, {"charges": "0/-1", "above_valence_band_eV": 1.0, "below_conduction_band_eV": 5.44}, {"charges": "-1/-2", "above_valence_band_eV": 1.96, "below_conduction_band_eV": 4.49}, {"charges": "-2/-3", "above_valence_band_eV": 6.24, "below_conduction_band_eV": 0.2}], "formation_energy_with_fermi_level_at_valence_band_top_eV": {"+2": 3.38, "+1": 4.07, "0": 4.88, "-1": 5.89, "-2": 7.85, "-3": 14.1}, "formation_energy_with_fermi_level_in_mid_gap_eV": null, "growth_for_these_energies": {"favours_the_defect": "most", "chemical_potentials_from_elements_at_0_K_eV": {"Ni": -1.31, "Zr": -9.29}, "in_equilibrium_with": ["O₂ gas at 1000 K and 1 bar", "solid NiO from the Materials Project", "solid SiO₂ from the Materials Project"]}, "unpaired_electrons": {"+2": null, "+1": null, "0": null, "-1": 3, "-2": 2, "-3": 1}, "capture_of_a_carrier": {"charge_before": -1, "captures": "electron", "zero_phonon_line_eV": 4.49, "relaxation_energy_eV": 0.94, "mean_phonon_energy_meV": 68, "huang_rhys_factor": 13.9, "classical_barrier_to_nonradiative_capture_eV": 3.35, "emission_peak_if_radiative_eV": 3.55, "emission_width_at_300_K_eV": 0.64}}, "bader_charges": {"method": "Bader's partition of r²SCAN's density in our DFT code, on VASP's structures and spins, in units of e. They are usually much smaller than formal charges.", "by_the_cell's_charge": {"+2": {"guest": 1.62, "atom_that_it_replaces": 2.77, "nearest_neighbours": [{"element": "O", "count": 6, "mean_charge": -1.23, "in_the_perfect_crystal": -1.52}]}, "+1": {"guest": 1.63, "atom_that_it_replaces": 2.77, "nearest_neighbours": [{"element": "O", "count": 6, "mean_charge": -1.34, "in_the_perfect_crystal": -1.52}]}, "0": {"guest": 1.62, "atom_that_it_replaces": 2.77, "nearest_neighbours": [{"element": "O", "count": 6, "mean_charge": -1.35, "in_the_perfect_crystal": -1.52}]}, "−1": {"guest": 1.65, "atom_that_it_replaces": 2.77, "nearest_neighbours": [{"element": "O", "count": 7, "mean_charge": -1.46, "in_the_perfect_crystal": -1.52}]}, "−2": {"guest": 1.41, "atom_that_it_replaces": 2.77, "nearest_neighbours": [{"element": "O", "count": 6, "mean_charge": -1.52, "in_the_perfect_crystal": -1.52}]}, "−3": {"guest": 1.03, "atom_that_it_replaces": 2.77, "nearest_neighbours": [{"element": "O", "count": 8, "mean_charge": -1.53, "in_the_perfect_crystal": -1.52}]}}}, "second_code": {"method": "Our DFT code repeated the stable states in r²SCAN as single points on VASP's structures and spins, with its own PAW files and its own energies of the elements. It then searched each for a lower electronic state, with the spin free and the atoms held. The structures, the band edges, any change in a larger supercell and any hydrogen-like estimate are taken from the first calculation, so those aren't checked.", "levels_above_valence_band": {"(+2/+1)": {"VASP_eV": 0.68, "dft_eV": 0.71, "difference_as_percent_of_the_gap": 0.4}, "(+1/0)": {"VASP_eV": 0.82, "dft_eV": 0.87, "difference_as_percent_of_the_gap": 0.8}, "(0/−1)": {"VASP_eV": 1.0, "dft_eV": 0.99, "difference_as_percent_of_the_gap": -0.2}, "(−1/−2)": {"VASP_eV": 1.96, "dft_eV": 2.0, "difference_as_percent_of_the_gap": 0.7}, "(−2/−3)": {"VASP_eV": 6.24, "dft_eV": 6.31, "difference_as_percent_of_the_gap": 1.1}}, "search_by_charge": {"+2": "It found no state more than 0.05 eV lower.", "+1": "It found no state more than 0.05 eV lower.", "0": "It found no state more than 0.05 eV lower.", "−1": "It found no state more than 0.05 eV lower.", "−2": "It found no state more than 0.05 eV lower.", "−3": "It found no state more than 0.05 eV lower."}}}, "HSE06": {"method": {"name": "HSE06 supercell at one k-point, with the atoms relaxed from where r²SCAN left them after a search in PBEsol, and also from where the other hybrid did, and corrected for its size", "program": "Our DFT code, after the semilocal runs in VASP 6.6.1, with our own scripts for the search, the relaxations and the size correction", "known_error": "As it's run here, against 45 measured levels of 3d metals on a site (19 in Si or Ge), this method was 0.18 eV off on average, or 16% of the gap (101% at worst), where guessing mid-gap is 24% off. Any that it didn't find in the gap (7) count as at its edge. That missed our pass mark, since it often mistook the change from one guest to another. As it's run here, 30 levels of 3d metals were 0.18 eV from measured ones on average, or 21% of their mean depth. Any that it didn't find in the gap (5) count as at its edge. The tests of the method as it's run here weren't blind: the calculation, and our rules for which values count, were refined after results on those cases had been seen, though nothing was fitted to them."}, "values": {"host_band_gap_eV": 6.46, "stable_charges": [2, 1, -1, -2, -3], "further_charges_may_be_stable": true, "transition_levels": [{"charges": "+2/+1", "above_valence_band_eV": 0.08, "below_conduction_band_eV": 6.38}, {"charges": "+1/-1", "above_valence_band_eV": 1.03, "below_conduction_band_eV": 5.42}, {"charges": "-1/-2", "above_valence_band_eV": 1.47, "below_conduction_band_eV": 4.99}, {"charges": "-2/-3", "above_valence_band_eV": 6.4, "below_conduction_band_eV": 0.06}], "capture_of_a_carrier": {"charge_before": -1, "captures": "electron", "zero_phonon_line_eV": 4.99, "relaxation_energy_eV": 1.09, "mean_phonon_energy_meV": 72, "huang_rhys_factor": 15.1, "classical_barrier_to_nonradiative_capture_eV": 3.5, "emission_peak_if_radiative_eV": 3.9, "emission_width_at_300_K_eV": 0.7}}}, "DD-RSH-CAM": {"method": {"name": "DD-RSH-CAM supercell at one k-point, with the atoms relaxed from where r²SCAN left them after a search in PBEsol, and also from where the other hybrid did, and corrected for its size", "program": "Our DFT code, after the semilocal runs in VASP 6.6.1, with our own scripts for the search, the relaxations and the size correction", "known_error": "As it's run here, against 42 measured levels of 3d metals on a site (19 in Si or Ge), this method was 0.23 eV off on average, or 19% of the gap (89% at worst), where guessing mid-gap is 24% off. Any that it didn't find in the gap (7) count as at its edge. That missed our pass mark, since it often mistook the change from one guest to another. It gave no value for 3 more. As it's run here, 27 levels of 3d metals were 0.44 eV from measured ones on average, or 51% of their mean depth. We count that as a miss. Any that it didn't find in the gap (7) count as at its edge. It gave no value for 3 more, which may be the harder ones. The tests of the method as it's run here weren't blind: the calculation, and our rules for which values count, were refined after results on those cases had been seen, though nothing was fitted to them."}, "values": {"host_band_gap_eV": 8.0, "stable_charges": [2, 1, -1, -2], "further_charges_may_be_stable": true, "transition_levels": [{"charges": "+2/+1", "above_valence_band_eV": 1.26, "below_conduction_band_eV": 6.74}, {"charges": "+1/-1", "above_valence_band_eV": 2.05, "below_conduction_band_eV": 5.94}, {"charges": "-1/-2", "above_valence_band_eV": 2.13, "below_conduction_band_eV": 5.87}], "capture_of_a_carrier": {"charge_before": -1, "captures": "electron", "zero_phonon_line_eV": 5.87, "relaxation_energy_eV": 1.57, "mean_phonon_energy_meV": 75, "huang_rhys_factor": 21.0, "classical_barrier_to_nonradiative_capture_eV": 2.93, "emission_peak_if_radiative_eV": 4.29, "emission_width_at_300_K_eV": 0.85}}}}, "explaining_quantities": {"about": "These are for the first supercell, and the charges that came out stable, except those whose energy is only an estimate. Each functional relaxes from the last one's structure, and stops once it's predicted to gain under 8 meV more (16 in r²SCAN, after its first step), so distances may be a few hundredths of an Å off its own minimum, or still the last one's. One k-point can split bonds that should be equal, by as much as 6% for a soft centre in a narrow gap, and so a splitting of that size doesn't show a real distortion. A guest's move off its site may be false too. Orbitals are Kohn–Sham ones at the supercell's one k-point, which misses the band edges, and count from that functional's own valence-band top with no correction for the cell's charge, so they aren't transition levels. The nearest atoms needn't all be bonded.", "host_band_edges_on_r²SCAN's_structure_with_the_mean_potentials_aligned": {"r²SCAN": {"valence_band_top_eV": 0.0, "conduction_band_bottom_eV": 5.23}, "HSE06": {"valence_band_top_eV": -0.82, "conduction_band_bottom_eV": 5.63}}, "host_static_permittivity_in_r²SCAN_principal_values": [11.9, 12.6, 12.6], "r²SCAN": {"moments_and_shares": "within VASP's atomic spheres", "nearest_atoms_of_the_replaced_atom_Å": {"O": [2.13, 2.13, 2.13, 2.13, 2.28, 2.28, 2.28, 2.28]}, "by_charge": {"+2": {"is_settled": false, "nearest_atoms_Å": {"O": [1.83, 1.89, 1.93, 1.95, 1.99, 2.1, 2.73], "Si": [2.58]}, "guest_off_its_site_Å": 0.49, "largest_move_of_a_host_atom_Å": 0.99, "the_cell's_moment_μB": 0, "highest_filled_orbital": {"eV": 0.02, "percent_on_the_guest": 0}, "lowest_empty_orbital": {"eV": 0.64, "percent_on_the_guest": 56}}, "+1": {"is_settled": false, "nearest_atoms_Å": {"O": [1.95, 1.97, 1.97, 2.05, 2.1, 2.26, 2.74], "Si": [2.64]}, "guest_off_its_site_Å": 0.46, "largest_move_of_a_host_atom_Å": 0.92, "the_cell's_moment_μB": 3, "moment_on_the_guest_μB": 1.97, "highest_filled_orbital": {"eV": 0.05, "percent_on_the_guest": 1}, "lowest_empty_orbital": {"eV": 0.49, "percent_on_the_guest": 63}}, "0": {"is_settled": false, "nearest_atoms_Å": {"O": [1.87, 1.87, 1.93, 1.93, 2.16, 2.18, 2.91], "Si": [2.59]}, "guest_off_its_site_Å": 0.5, "largest_move_of_a_host_atom_Å": 0.21, "the_cell's_moment_μB": 0, "highest_filled_orbital": {"eV": 0.24, "percent_on_the_guest": 0}, "lowest_empty_orbital": {"eV": 0.58, "percent_on_the_guest": 54}}, "-1": {"nearest_atoms_Å": {"O": [2.0, 2.12, 2.12, 2.16, 2.16, 2.16, 2.3, 2.75]}, "guest_off_its_site_Å": 0.2, "largest_move_of_a_host_atom_Å": 0.28, "the_cell's_moment_μB": 3, "moment_on_the_guest_μB": 2.0, "highest_filled_orbital": {"eV": 0.12, "percent_on_the_guest": 2}, "lowest_empty_orbital": {"eV": 1.08, "percent_on_the_guest": 71}}, "-2": {"nearest_atoms_Å": {"O": [2.07, 2.08, 2.08, 2.13, 2.16, 2.3, 2.77], "Si": [2.71]}, "guest_off_its_site_Å": 0.34, "largest_move_of_a_host_atom_Å": 0.2, "the_cell's_moment_μB": 2, "moment_on_the_guest_μB": 1.74, "highest_filled_orbital": {"eV": 1.08, "percent_on_the_guest": 85}, "lowest_empty_orbital": {"eV": 4.12, "percent_on_the_guest": 89}}, "-3": {"nearest_atoms_Å": {"O": [2.13, 2.13, 2.14, 2.16, 2.51, 2.52, 2.55, 2.56]}, "guest_off_its_site_Å": 0.03, "largest_move_of_a_host_atom_Å": 0.26, "the_cell's_moment_μB": 1, "moment_on_the_guest_μB": 1.23, "highest_filled_orbital": {"eV": 5.19, "percent_on_the_guest": 71}, "lowest_empty_orbital": {"eV": 5.26, "percent_on_the_guest": 32}}}}, "HSE06": {"moments_and_shares": "Hirshfeld's and Voronoi's, in our DFT code", "nearest_atoms_of_the_replaced_atom_Å": {"O": [2.14, 2.14, 2.14, 2.14, 2.27, 2.27, 2.27, 2.27]}, "by_charge": {"+2": {"nearest_atoms_Å": {"O": [1.93, 1.94, 2.02, 2.19, 2.22, 2.65], "Si": [2.64]}, "guest_off_its_site_Å": 0.53, "largest_move_of_a_host_atom_Å": 1.04, "the_cell's_moment_μB": 4, "moment_on_the_guest_μB": 2.15, "highest_filled_orbital": {"eV": 0.0, "percent_on_the_guest": 0}, "lowest_empty_orbital": {"eV": 1.47, "percent_on_the_guest": 9}}, "+1": {"nearest_atoms_Å": {"O": [1.95, 1.96, 2.06, 2.07, 2.29, 2.76], "Si": [2.63]}, "guest_off_its_site_Å": 0.49, "largest_move_of_a_host_atom_Å": 0.97, "the_cell's_moment_μB": 3, "moment_on_the_guest_μB": 2.17, "highest_filled_orbital": {"eV": 0.05, "percent_on_the_guest": 0}, "lowest_empty_orbital": {"eV": 2.09, "percent_on_the_guest": 75}}, "-1": {"nearest_atoms_Å": {"O": [2.0, 2.12, 2.13, 2.13, 2.13, 2.17, 2.3, 2.77]}, "guest_off_its_site_Å": 0.22, "largest_move_of_a_host_atom_Å": 0.28, "the_cell's_moment_μB": 3, "moment_on_the_guest_μB": 2.16, "highest_filled_orbital": {"eV": 0.14, "percent_on_the_guest": 2}, "lowest_empty_orbital": {"eV": 2.41, "percent_on_the_guest": 61}}, "-2": {"nearest_atoms_Å": {"O": [2.08, 2.09, 2.09, 2.15, 2.16, 2.31, 2.76], "Si": [2.7]}, "guest_off_its_site_Å": 0.34, "largest_move_of_a_host_atom_Å": 0.21, "the_cell's_moment_μB": 2, "moment_on_the_guest_μB": 1.78, "highest_filled_orbital": {"eV": 0.31, "percent_on_the_guest": 43}, "lowest_empty_orbital": {"eV": 6.2, "percent_on_the_guest": 80}}, "-3": {"nearest_atoms_Å": {"O": [2.18, 2.18, 2.18, 2.19, 2.54, 2.54, 2.56, 2.57]}, "guest_off_its_site_Å": 0.02, "largest_move_of_a_host_atom_Å": 0.28, "the_cell's_moment_μB": 1, "moment_on_the_guest_μB": 0.97, "highest_filled_orbital": {"eV": 5.36, "percent_on_the_guest": 90}, "lowest_empty_orbital": {"eV": 6.45, "percent_on_the_guest": 0}}}}, "DD-RSH-CAM": {"moments_and_shares": "Hirshfeld's and Voronoi's, in our DFT code", "nearest_atoms_of_the_replaced_atom_Å": {"O": [2.14, 2.14, 2.14, 2.14, 2.27, 2.27, 2.27, 2.27]}, "by_charge": {"+2": {"nearest_atoms_Å": {"O": [1.94, 2.0, 2.15, 2.19, 2.63], "Si": [2.63]}, "guest_off_its_site_Å": 0.52, "largest_move_of_a_host_atom_Å": 1.09, "the_cell's_moment_μB": 4, "moment_on_the_guest_μB": 2.46, "highest_filled_orbital": {"eV": -0.01, "percent_on_the_guest": 0}, "lowest_empty_orbital": {"eV": 3.81, "percent_on_the_guest": 5}}, "+1": {"nearest_atoms_Å": {"O": [1.96, 1.97, 2.04, 2.07, 2.24, 2.74], "Si": [2.63]}, "guest_off_its_site_Å": 0.47, "largest_move_of_a_host_atom_Å": 1.05, "the_cell's_moment_μB": 3, "moment_on_the_guest_μB": 2.47, "highest_filled_orbital": {"eV": 0.05, "percent_on_the_guest": 0}, "lowest_empty_orbital": {"eV": 5.12, "percent_on_the_guest": 85}}, "-1": {"nearest_atoms_Å": {"O": [2.01, 2.14, 2.18, 2.23, 2.33, 2.35, 2.4, 2.69]}, "guest_off_its_site_Å": 0.18, "largest_move_of_a_host_atom_Å": 0.3, "the_cell's_moment_μB": 1, "moment_on_the_guest_μB": 1.87, "highest_filled_orbital": {"eV": 0.24, "percent_on_the_guest": 7}, "lowest_empty_orbital": {"eV": 3.9, "percent_on_the_guest": 2}}, "-2": {"nearest_atoms_Å": {"O": [2.1, 2.11, 2.11, 2.17, 2.17, 2.33, 2.73], "Si": [2.73]}, "guest_off_its_site_Å": 0.32, "largest_move_of_a_host_atom_Å": 0.2, "the_cell's_moment_μB": 2, "moment_on_the_guest_μB": 1.87, "highest_filled_orbital": {"eV": 0.24, "percent_on_the_guest": 1}, "lowest_empty_orbital": {"eV": 7.99, "percent_on_the_guest": 0}}}}}, "structure": {"host": {"relaxed_in": "r²SCAN", "relaxed_by": "our DFT code", "origin_choice": 2, "cell": {"a": 6.623, "c": 5.988}, "sites": [["Zr", "4a", 0, 0.75, 0.125], ["Si", "4b", 0, 0.25, 0.375], ["O", "16h", 0, 0.066, 0.1958]], "starting_structure": "a measured one from the Crystallography Open Database"}, "defect_in_r²SCAN": {"supercell_vectors_Å": [[6.623, -6.623, 5.988], [6.623, 6.623, 5.988], [-6.623, -6.623, 5.988]], "the_16_nearest_atoms_from_the_guest_by_charge_Å": {"+2, not settled": [["O", -1.03, -0.04, 1.51], ["O", 1.34, 0.0, 1.34], ["O", 0.13, -1.93, -0.03], ["O", 0.03, 1.95, -0.04], ["O", -1.81, 0.02, -0.83], ["O", 1.5, 0.36, -1.43], ["Si", 0.23, -0.02, 2.57], ["O", 0.66, 1.05, -2.43], ["O", 0.03, -1.43, -2.61], ["Zr", -3.18, 0.0, 1.04], ["Si", 0.14, -3.21, 1.03], ["Si", 0.11, 3.21, 1.03], ["Si", 0.2, -0.19, -3.54], ["Si", -3.02, -0.02, -1.94], ["Zr", 3.58, 0.0, 1.15], ["O", 0.2, 1.21, 3.59]], "+1, not settled": [["O", -1.02, 0.02, 1.66], ["O", -1.81, 0.05, -0.78], ["O", 0.22, -1.96, 0.03], ["O", 0.17, 2.04, 0.0], ["O", 1.47, 0.02, 1.5], ["O", 1.72, 0.4, -1.4], ["Si", 0.29, 0.03, 2.63], ["O", 0.82, 1.1, -2.37], ["O", 0.14, -1.38, -2.52], ["Zr", -3.08, 0.05, 1.13], ["Si", 0.24, -3.21, 1.1], ["Si", 0.22, 3.27, 1.09], ["Si", 0.32, -0.14, -3.46], ["Si", -3.02, 0.03, -1.87], ["O", -3.06, -2.04, 0.67], ["O", -3.07, 2.11, 0.68]], "0, not settled": [["O", 1.18, 0.0, 1.45], ["O", -1.19, 0.0, 1.45], ["O", 0.0, -1.93, -0.04], ["O", 0.0, 1.93, -0.04], ["O", 1.99, 0.0, -0.85], ["O", -2.0, 0.0, -0.85], ["Si", -0.01, 0.0, 2.59], ["O", -0.01, -1.32, -2.59], ["O", -0.01, 1.32, -2.6], ["Si", -0.01, 3.21, 1.01], ["Si", -0.01, -3.21, 1.0], ["Zr", 3.34, 0.0, 0.97], ["Zr", -3.35, 0.0, 0.97], ["Si", -0.01, 0.0, -3.49], ["Si", 3.18, 0.0, -1.98], ["Si", -3.2, 0.0, -1.98]], "-1": [["O", 0.0, -1.99, 0.25], ["O", 2.04, 0.11, -0.54], ["O", -2.04, 0.12, -0.54], ["O", 0.0, 2.15, 0.21], ["O", 1.22, 0.08, 1.78], ["O", -1.22, 0.09, 1.78], ["O", 0.0, -1.05, -2.05], ["O", 0.01, 1.49, -2.32], ["Si", 0.0, 0.1, 2.84], ["Si", 0.0, 0.14, -3.15], ["Si", 0.0, -3.19, 1.33], ["Zr", 3.29, 0.11, 1.31], ["Zr", -3.29, 0.11, 1.31], ["Zr", 0.0, -3.15, -1.64], ["Si", 0.0, 3.34, 1.3], ["Si", 3.24, 0.11, -1.64]], "-2": [["O", 2.07, -0.06, -0.07], ["O", -2.07, -0.06, -0.07], ["O", 0.0, 1.18, -1.71], ["O", 0.0, 2.0, 0.71], ["O", 0.0, -1.33, -1.7], ["O", 0.0, -2.18, 0.72], ["Si", 0.0, -0.08, -2.71], ["O", -1.32, -0.08, 2.43], ["O", 1.32, -0.08, 2.43], ["Si", 0.0, -0.08, 3.32], ["Zr", 0.0, 3.2, -1.14], ["Si", 3.27, -0.07, -1.15], ["Si", -3.27, -0.07, -1.15], ["Zr", 0.0, -3.33, -1.13], ["Si", 0.0, 3.18, 1.81], ["Zr", 3.23, -0.07, 1.81]], "-3": [["O", -2.1, 0.0, -0.34], ["O", 2.1, 0.0, -0.34], ["O", 0.0, -2.11, 0.39], ["O", 0.0, 2.12, 0.39], ["O", 0.0, -1.33, -2.13], ["O", 0.0, 1.34, -2.13], ["O", -1.33, 0.01, 2.18], ["O", 1.34, 0.01, 2.18], ["Si", 0.0, 0.01, -2.99], ["Si", 0.0, 0.01, 3.04], ["Zr", 0.0, -3.24, -1.46], ["Zr", 0.0, 3.25, -1.45], ["Zr", -3.24, 0.01, 1.51], ["Zr", 3.24, 0.01, 1.51], ["Si", -3.27, 0.01, -1.44], ["Si", 3.27, 0.01, -1.44]]}}}, "notes": {"on all the methods": ["Charges from +2 to −3 were calculated, in a supercell of 96 atoms whose images lie 11.1 Å apart. There, at one mean-value k-point, away from Γ, VASP relaxed 112 defect structures with PBEsol, and then, with r²SCAN, the best at each charge that the defect held. A relaxation stops, often at its first step in the second functional, once it is predicted to gain under 4 meV more in the first or 8 meV in the second (16 after its first step), and that gain is counted. One that runs out of steps may have up to 50 meV left. The size correction (after Kumagai and Oba) uses a static permittivity of 11.9 to 12.6 by axis. Of the structures in PBEsol, 48 began from random distortions, at charges of +2, +1, 0, −1, −2 and −3, and 16 of these came to no usable end. Where PBEsol left other forms near the best there, the lowest few were relaxed in r²SCAN too. Last, seven in PBEsol began from the best structure of a nearby charge. That stage, with its finds carried to nearby charges, lowered the first supercell's own state by 0.12 eV at −1.", "With r²SCAN, VASP also ran the states that are stable or nearly so in a larger supercell, of 252 atoms whose images lie 14.5 Å apart, but not every run there finished and came to rest. So they all keep the first cell's energies.", "Only the nearest neighbours are listed, so longer bonds may be left out.", "Every value leaves out spin–orbit coupling, which in r²SCAN hardly changes the host's gap.", "The host was relaxed with its symmetry kept. On a coarser k-mesh that both codes took, VASP's gap with the supercell's PAW files differs from our DFT code's in HSE06 by +0.007 eV (+0.1%), and in DD-RSH-CAM by +0.024 eV (+0.3%).", "DD-RSH-CAM's share of exact exchange comes from the electronic permittivity in r²SCAN, and wasn't made self-consistent. Fitted to the screening in the random-phase approximation on r²SCAN's bands, its inverse range is 1.47 Å⁻¹.", "The search can still miss a lower structure. In 91 settled defects of a random sample, twelve further random starting structures at each charge that they held lowered the least energy at some Fermi level by over 0.1 eV in 11, in r²SCAN's first supercell. The median of those falls was 0.4 eV (17% of the gap), and the largest 1.9 eV. Counting unstable charges too, 27 of 424 states fell by over 0.1 eV. This record's values include no such further random structures.", "At a charge of −1, the stage with random starts replaced the search's earlier state, for a gain of under 0.5 eV. That earlier state didn't go on to any larger supercell or hybrid, where it could be the lower. ", "To scale any error here, 0.1 eV is 1.6% of this crystal's gap in HSE06. The tests and other runs of ours that the methods' notes cite mostly used earlier builds of the programs."], "on r²SCAN": ["Aligned by the mean electrostatic potential, HSE06's valence-band top lies 0.82 eV below r²SCAN's, and its conduction-band bottom 0.40 eV above r²SCAN's, whose gap is 5.23 eV with the supercell's settings. Unless it is said below, a deep level stays put while those edges move, so its depth changes by that edge's shift.", "At a charge of −2, with two unpaired electrons and 88% of the atoms' spin on one Ni, it has 6 O at 2.07 to 2.30 Å, where Zr had 8 O at 2.14 to 2.27 Å (of which 2 O are now 2.77 Å away), and lies 0.3 Å off the site. At a charge of −3, with one unpaired electron and 78% of the atoms' spin on one Ni, it has 8 O at 2.13 to 2.56 Å, where Zr had 8 O at 2.14 to 2.27 Å. At a charge of −1, with three unpaired electrons and 69% of the atoms' spin on one Ni, it has 7 O at 2.00 to 2.30 Å, where Zr had 8 O at 2.14 to 2.27 Å (of which 1 O is now 2.75 Å away). At a charge of 0, it has 6 O at 1.87 to 2.18 Å, where Zr had 8 O at 2.14 to 2.27 Å (of which 2 O are now 2.91 Å away), and lies 0.5 Å off the site. At a charge of +1, with three unpaired electrons and 68% of the atoms' spin on one Ni, it has 6 O at 1.95 to 2.26 Å, where Zr had 8 O at 2.14 to 2.27 Å (of which 2 O are now 2.74 to 2.87 Å away), and lies 0.5 Å off the site, and one O atom has moved 0.9 Å off its site, and two O have formed a bond of 1.50 Å.", "At a charge of −1 the defect can capture an electron from the conduction-band bottom, which frees 4.49 eV. The atoms then move, by 2.3 amu^½ Å in mass-weighted distance, and give 0.94 eV to phonons, so the emission peaks at 3.55 eV. Of that relaxation, 0.36 eV is the correction for the cell's size, mostly for the ions' polarisation beyond it. The motion and its forces are only those within the cell. By the forces that set off that motion, the phonons' mean energy is 68 meV, and so the Huang–Rhys factor is 14. That makes the band 0.59 eV wide at half its height in the cold, and 0.64 eV at 300 K. The two states' parabolas cross 3.3 eV up, which is the classical barrier to capture without light. Any error in HSE06's gap passes into these energies. Stiff modes rule the phonons' mean energy, so the Huang–Rhys factor is a lower bound. This isn't the light of a transition within Ni's own d or f shells, which wasn't calculated. The electron is taken from its band's edge, though by this method it first traps itself in this crystal, by 0.57 eV, which would lower the zero-phonon line by as much. In our tests of an earlier version of this method in GaN, emission peaks were 0.15 to 0.9 eV too low, or 4 to 26% of its gap.", "At a charge of 0 at least one starting structure didn't settle, or moved atoms too far out for this cell, and is left out. Where Ni has a partly filled d or f shell, its levels are less sure, since r²SCAN misplaces such a shell. The spin isn't settled, since with one unpaired electron the charge of +1 lies only about 0.06 eV higher than with three; and with two unpaired electrons the charge of 0 lies only about 0.01 eV higher than with none. At a charge of +2 a state with two unpaired electrons lay lowest in PBEsol, but had some of its charge in a band. So the one that was kept, with no unpaired electrons, may be an excited state, and that charge more stable than it seems. That near the conduction-band bottom, and at so high a charge, (−2/−3) may not lie in the gap at all, given the error of the correction for the cell's size. The search stops at a charge of −3, though the defect may have room for more electrons. So a level may be missing, and the formation energy too high where the Fermi level is high. Runs beyond it were made, but some didn't settle or moved atoms too far out for this cell.", "These numbers aren't settled, and are only for information. In mid-gap the formation energy came out at 1.40 eV.", "O₂ is taken as no richer than at 1000 K and 1 bar, and all else is at 0 K. With the Fermi level less than 2.52 eV below the conduction-band bottom its energy is below zero, so it would form until it had pushed the Fermi level back.", "The size correction reaches 1.7 eV, so the energy at a charge of −3 is less sure. The level (+2/+1) lies inside r²SCAN's own valence band, and would leave the gap if it moved with that edge to HSE06's. The level (+1/0) lies inside r²SCAN's own valence band, and would leave the gap if it moved with that edge to HSE06's. The level (−2/−3) lies inside r²SCAN's own conduction band, and would leave the gap if it moved with that edge to HSE06's. By this method, the last electron at a charge of −3 is bound hardly more deeply, if at all, than one that traps itself in the perfect crystal, which gains 0.57 eV with its self-interaction avoided. So it may belong or pass to the host, and that charge may not be stable. The charges +1 and 0 are stable by 0.09 eV at most, which is within this method's error, so they may not all be stable. Its structure at a charge of +2 isn't described here, and may differ by bonds that are broken or made. HSE06 often makes so wide a gap too narrow, by a few tenths of an eV or, in the widest, by over 2 eV, so levels may lie further from one edge or both than is given, and one just inside the true gap may be missed. The edges' error also passes into the formation energies of charged states, and of those with a shallow or localised carrier.", "The chemical potentials rest on energies at 0 K in r²SCAN, by our DFT code, of the elements, the host and any competing phases, each relaxed within its symmetry and searched for lower magnetic states in small cells. Those phases were picked from lists of known and predicted crystals by earlier calculations and learned potentials' estimates, so one may have been missed. Unmeasured cells that seem to be only the host with a little of the guest weren't counted."], "on HSE06": ["Our DFT code then relaxed the perfect cell and 13 of the defect's structures in HSE06, on the same lattice. The perfect cell's atoms moved by up to 0.01 Å, which gained 0.02 eV, and the defect's structures were given the same moves beforehand. The valence-band top and the gap of 6.46 eV are HSE06's by our DFT code for the crystal's own cell, whose atoms were relaxed likewise, but on a k-mesh and with its symmetry kept. That widened the gap by 0.01 eV.", "At each structure's end our DFT code searched for a lower electronic state, with the net spin free. The atoms were held in that search, so it can miss a state that is lower only once they have moved. For the states that count it found none more than 0.03 eV lower.", "At a charge of +2 the defect was also relaxed from the structure and spin that it has in DD-RSH-CAM, which gave the state that counts, whose gain on relaxing is from there. At a charge of 0 the defect was also relaxed from the structure and spin that it has in DD-RSH-CAM, which gave the state that counts, whose gain on relaxing is from there. At a charge of −1 the defect was also relaxed from the structure and spin that it has in DD-RSH-CAM, which gave no clearly lower state that it holds tightly.", "As the Fermi level rises through the gap, the defect's charge goes from +2 to +1, then −1, then −2, then −3. (+2/+1) lies 0.08 eV above the valence-band top and 6.38 eV below the conduction-band bottom. (+1/−1) lies 1.03 eV above the valence-band top and 5.42 eV below the conduction-band bottom. It takes more than one electron at once (negative U), and there the charge 0 lies 0.16 eV higher. (−1/−2) lies 1.47 eV above the valence-band top and 4.99 eV below the conduction-band bottom. (−2/−3) lies 6.40 eV above the valence-band top and 0.06 eV below the conduction-band bottom.", "Counting from the valence-band top, the study from r²SCAN's energies, in HSE06's gap of 6.45 eV on r²SCAN's structure, has (+2/+1) at 0.68 eV; (+1/0) at 0.82 eV; (0/−1) at 1.00 eV; (−1/−2) at 1.96 eV; (−2/−3) at 6.24 eV.", "At a charge of −2, with two unpaired electrons and 89% of the atoms' spin on one Ni, it has 6 O at 2.08 to 2.31 Å, where Zr had 8 O at 2.14 to 2.27 Å (of which 2 O are now 2.77 Å away), and lies 0.3 Å off the site. At a charge of −1, with three unpaired electrons and 72% of the atoms' spin on one Ni, it has 7 O at 2.00 to 2.30 Å, where Zr had 8 O at 2.14 to 2.27 Å (of which 1 O is now 2.77 Å away). At a charge of −3, with one unpaired electron and 93% of the atoms' spin on one Ni, it has 8 O at 2.18 to 2.57 Å, where Zr had 8 O at 2.14 to 2.27 Å.", "The defect's own relaxation in HSE06 gained 0.07 eV at +2, 0.06 eV at +1, 0.48 eV at 0, 0.01 eV at −1, 0.01 eV at −2 and 0.10 eV at −3.", "At a charge of −1 the defect can capture an electron from the conduction-band bottom, which frees 4.99 eV. The atoms then move, by 2.4 amu^½ Å in mass-weighted distance, and give 1.09 eV to phonons, so the emission peaks at 3.90 eV. Of that relaxation, 0.38 eV is the correction for the cell's size, mostly for the ions' polarisation beyond it. The motion and its forces are only those within the cell. By the forces that set off that motion, the phonons' mean energy is 72 meV, and so the Huang–Rhys factor is 15. That makes the band 0.66 eV wide at half its height in the cold, and 0.70 eV at 300 K. The two states' parabolas cross 3.5 eV up, which is the classical barrier to capture without light. Any error in HSE06's gap passes into these energies. Stiff modes rule the phonons' mean energy, so the Huang–Rhys factor is a lower bound. This isn't the light of a transition within Ni's own d or f shells, which wasn't calculated. This hybrid's light, as it's calculated here, wasn't checked against measurement.", "At a charge of 0 at least one starting structure didn't settle, or moved atoms too far out for this cell, and is left out. Where Ni has a partly filled d or f shell, its levels are less sure, since its starting structures and spins come from semilocal functionals, and a hybrid too can misplace such a shell. That near the valence-band top, and at so high a charge, (+2/+1) may not lie in the gap at all, given the error of the correction for the cell's size. That near the conduction-band bottom, and at so high a charge, (−2/−3) may not lie in the gap at all, given the error of the correction for the cell's size. The search stops at a charge of −3, though the defect may have room for more electrons. So a level may be missing where the Fermi level is high. Runs beyond it were made, but some didn't settle or moved atoms too far out for this cell.", "In the study in r²SCAN, the last electron at a charge of −3 is bound hardly more deeply, if at all, than one that traps itself in the perfect crystal, which gains 0.57 eV with its self-interaction avoided. So it may belong or pass to the host, and that charge may not be stable. HSE06 often makes so wide a gap too narrow, by a few tenths of an eV or, in the widest, by over 2 eV, so levels may lie further from one edge or both than is given, and one just inside the true gap may be missed.", "The search can miss holes that are trapped on separate anions, and the hybrid was given a further start for them only where its notes say so, on one choice of atoms. So a state with several holes may lie lower than any here, by some tenths of an eV or more, which would move or add levels on the valence band's side."], "on DD-RSH-CAM": ["Our DFT code then relaxed the perfect cell and twelve of the defect's structures in DD-RSH-CAM, on the same lattice. The perfect cell's atoms moved by up to 0.01 Å, which gained 0.13 eV, and the defect's structures were given the same moves beforehand. The valence-band top and the gap of 8.00 eV are DD-RSH-CAM's by our DFT code for the crystal's own cell, whose atoms were relaxed likewise, but on a k-mesh and with its symmetry kept. That narrowed the gap by 0.01 eV. DD-RSH-CAM's share of exact exchange falls from 100% at short range to 26% at long range, which is the inverse of the crystal's electronic permittivity, and is half way between at 0.3 Å. Where a band edge is made of d levels whose shell isn't full, DD-RSH-CAM's gap can be far too wide: by 1 to 3 eV in the monoxides from MnO to NiO (Liu et al., 2020, J. Phys.: Condens. Matter 32, 015502). In our tests it is 0.7 eV too wide in TiO₂, whose shell is empty, and in LiCoO₂, whose cobalt has no moment, it is 6.5 eV where HSE06 gives 4.2.", "At each structure's end our DFT code searched for a lower electronic state, with the net spin free. The atoms were held in that search, so it can miss a state that is lower only once they have moved. At a charge of +2 the state that counts is that search's, with four unpaired electrons, and lies 2.51 eV below the state with no net spin from which the search began, which is part of its gain on relaxing.", "At a charge of +2 the defect was also relaxed from the structure and spin that it has in HSE06, which gave no clearly lower state that it holds tightly. At a charge of 0 the defect was also relaxed from the structure and spin that it has in HSE06, which gave no clearly lower state that it holds tightly.", "As the Fermi level rises through the gap, the defect's charge goes from +2 to +1, then −1, then −2. (+2/+1) lies 1.26 eV above the valence-band top and 6.74 eV below the conduction-band bottom. (+1/−1) lies 2.05 eV above the valence-band top and 5.94 eV below the conduction-band bottom. It takes more than one electron at once, but there the charge 0 lies 0.08 eV higher, so near that a negative U isn't shown. (−1/−2) lies 2.13 eV above the valence-band top and 5.87 eV below the conduction-band bottom.", "Counting from the valence-band top, the study from r²SCAN's energies, in HSE06's gap of 6.4 eV, has (+2/+1) at 0.68 eV; (+1/0) at 0.82 eV; (0/−1) at 1.00 eV; (−1/−2) at 1.96 eV; (−2/−3) at 6.24 eV. That puts (+2/+1) 5.77 eV, (+1/0) 5.63 eV, (0/−1) 5.44 eV, (−1/−2) 4.49 eV and (−2/−3) 0.20 eV below HSE06's conduction-band bottom.", "At a charge of −2, with two unpaired electrons and 94% of the atoms' spin on one Ni, it has 6 O at 2.10 to 2.33 Å, where Zr had 8 O at 2.15 to 2.26 Å (of which 2 O are now 2.73 Å away), and lies 0.3 Å off the site. At a charge of −1, with one unpaired electron and 93% of the atoms' spin on one Ni and one O, it has 7 O at 2.01 to 2.40 Å, where Zr had 8 O at 2.15 to 2.26 Å (of which 1 O is now 2.69 Å away). At a charge of +1, with three unpaired electrons and 82% of the atoms' spin on one Ni, it has 6 O at 1.90 to 2.24 Å, where Zr had 8 O at 2.15 to 2.26 Å (of which 2 O are now 2.74 to 2.92 Å away), and lies 0.5 Å off the site, and one O atom has moved 1.0 Å off its site, and two O have formed a bond of 1.42 Å.", "The defect's own relaxation in DD-RSH-CAM gained 2.80 eV at +2, 0.20 eV at +1, 1.32 eV at 0, 0.98 eV at −1, 0.04 eV at −2 and 0.21 eV at −3.", "At a charge of −1 the defect can capture an electron from the conduction-band bottom, which frees 5.87 eV. The atoms then move, by 3.5 amu^½ Å in mass-weighted distance, and give 1.57 eV to phonons, so the emission peaks at 4.29 eV. Of that relaxation, 0.35 eV is the correction for the cell's size, mostly for the ions' polarisation beyond it. The motion and its forces are only those within the cell. By the forces that set off that motion, the phonons' mean energy is 75 meV, and so the Huang–Rhys factor is 21. That makes the band 0.81 eV wide at half its height in the cold, and 0.85 eV at 300 K. The two states' parabolas cross 2.9 eV up, which is the classical barrier to capture without light. Any error in DD-RSH-CAM's gap passes into these energies. Stiff modes rule the phonons' mean energy, so the Huang–Rhys factor is a lower bound. This isn't the light of a transition within Ni's own d or f shells, which wasn't calculated. This hybrid's light, as it's calculated here, wasn't checked against measurement.", "At a charge of 0 at least one starting structure didn't settle, or moved atoms too far out for this cell, and is left out. Where Ni has a partly filled d or f shell, its levels are less sure, since its starting structures and spins come from semilocal functionals, and a hybrid too can misplace such a shell. The search stops at a charge of −3, though the defect may have room for more electrons. So a level may be missing where the Fermi level is high. Runs beyond it were made, but some didn't settle or moved atoms too far out for this cell.", "The search can miss holes that are trapped on separate anions, and the hybrid was given a further start for them only where its notes say so, on one choice of atoms. So a state with several holes may lie lower than any here, by some tenths of an eV or more, which would move or add levels on the valence band's side."]}, "run_times": ["HSE06 single point, with a search for lower states, in our DFT code, 2 runs (96 atoms): 758 to 1,209 s each on 8 vCPUs (Intel Xeon).", "HSE06 relaxation, with a search for lower states, in our DFT code, 15 runs (96 atoms): 445 to 5,668 s each on 8 vCPUs (AMD EPYC, Intel Xeon).", "HSE06 band edges of the host in our DFT code (12 atoms): 14 s on 16 vCPUs (AMD EPYC).", "HSE06 relaxation of the host's own cell in our DFT code (12 atoms): 37 s on 8 vCPUs (Intel Xeon).", "HSE06 band edges of the host in our DFT code (12 atoms): 145 s on 8 vCPUs (Intel Xeon).", "DD-RSH-CAM single point, with a search for lower states, in our DFT code, 2 runs (96 atoms): 566 to 3,678 s each on 8 vCPUs (AMD EPYC, Intel Xeon).", "DD-RSH-CAM relaxation, with a search for lower states, in our DFT code, 13 runs (96 atoms): 405 to 22,502 s each on 8 vCPUs (AMD EPYC, Intel Xeon).", "DD-RSH-CAM band edges of the host in our DFT code (12 atoms): 18 s on 16 vCPUs (AMD EPYC).", "DD-RSH-CAM relaxation of the host's own cell in our DFT code (12 atoms): 68 s on 8 vCPUs (AMD EPYC).", "DD-RSH-CAM band edges of the host in our DFT code (12 atoms): 216 s on 8 vCPUs (Intel Xeon).", "HSE06 single point of a reference in our DFT code, 2 runs (1 to 2 atoms): 41 to 104 s each on 8 vCPUs (AMD EPYC).", "r²SCAN single point, with a search for lower states, in our DFT code, 7 runs (96 atoms): 114 to 520 s each on 8 vCPUs (Intel Xeon).", "r²SCAN single point of a reference in our DFT code, 2 runs (1 to 2 atoms): 5 to 8 s each on 8 vCPUs (AMD EPYC)."]}